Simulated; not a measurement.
{"what": "the F 1s, Si 2p and O 1s XPS lines at a defect", "defect": "a dangling bond on Si, backed by two Si and one O", "passivant": "F", "place": "0.6 Å into the Si from interface 1, the upper (001) face of Si under SiO₂", "stack": "HfO₂/SiO₂ on Si(001)", "series": ["XPS lines: one dangling bond's passivants (at H102, a dangling bond on Si, backed by two Si and one O) in a stack of HfO₂/SiO₂ on Si(001), by the passivant", "XPS lines: F on the dangling bonds in a stack of HfO₂/SiO₂ on Si(001)", "XPS lines: F, at the dangling bond that H102 leaves in a stack of HfO₂/SiO₂ on Si(001), and in stacks of the same bonding, by the channel's share of Ge"], "model": "The clean cell has 289 atoms and is 10.9 × 10.9 Å in the plane. It repeats 16 Å of Si, 6 Å of amorphous SiO₂, 10 Å of amorphous HfO₂ and 6 Å of amorphous SiO₂, with no vacuum. The cell is a periodic stack of 16 Å of Si(001), at its own r²SCAN lattice in the plane, and 10 Å of amorphous HfO₂, of about 9.5 g/cm³, with 6 Å of amorphous SiO₂ between them on each side. The channel's two faces have 24 Si–O and 4 Si–H bonds, and 2 Si–Si between their own atoms. The film has just enough oxygen to close every shell. The learned potentials NEP89 and PET-MAD melted the film and cooled it over about 160 ps, with restraints that kept the faces' chosen bonds, the layers and a small dipole, and kept it from crystallising. It was chosen from several such quenches for a clean gap and a weak field in the channel, in r²SCAN. r²SCAN made and undid 24 defects in it, to let it settle, and relaxed its atoms and its period. A real interface has many local structures, and this is only one model.", "method": "XPS binding energies by ΔSCF in VASP 6.6.1, with plane waves to 420 eV and PAW potentials, in the screened hybrid HSE06, the meta-GGA r²SCAN and the GGA PBEsol, each self-consistent. A binding energy is the total energy with one core electron taken from one atom, less the ground state's, with the atoms held. The valence electrons relax about the hole. The hole is spherical and has no spin, and the other core electrons are frozen, so there are no multiplets, spin–orbit splittings, satellites or widths. The structures were relaxed beforehand in our DFT code's HSE06. The runs have the one k-point (¼, ¼, ¼). The electron leaves the cell, and the hole's periodic images are removed by this study's own solution of Komsa and Pasquarello's model, with the layers' calculated optical permittivities. That leaves a lone hole at its nearest interface, with the thick layer on each side going on for ever, and with any layer of under 8.5 Å between them as it is. No layer has free carriers. The defect has the lowest form that a search found near its site, from starts that were built by rule or proposed by learned potentials. It's named as it was built, and its bonds show what it became. Only a few of the added and near atoms have a hole. Most near ones were picked for a bond to an added atom or for the largest change of their potential in our DFT code, so they aren't typical. Each charge has the spin that a search for lower electronic states found in our DFT code, and keeps it with the hole. Of the charges that stayed at the defect, those given are up to three that HSE06 has lowest as the Fermi level crosses the gap of Si, with the one at its top, and the neutral one of a bare O vacancy. None under −4 was tried, and those over +4 only for some impurities and added protons. The defect's own images are removed by that model too, with static permittivities, and its cell is lined up with the clean stack at the far atoms. The PAW files are F, H, Hf_sv_GW, O and Si_GW. VASP's warning from BRMIX comes once, as a charged cell's run starts from neutral atoms' densities, and is harmless there. Where mixing didn't settle, a run went on by direct minimisation, and any error from FEXCP is that first try's.", "known_errors": "Against measurements, this study's HSE06 values (r²SCAN's at metals) were off on average by 0.32 eV (28.4%) in 55 shifts of atoms at interfaces or defects (with the right sign in 50 of the 51 of 0.3 eV or more), 0.33 eV (12.1%) in 16 shifts between layers (with the right sign in 16 of the 16 of 0.3 eV or more) and 0.42 eV (42% of a typical shift of 1 eV) in 38 lines counted from another element's or from a metal's Fermi level. Our marks are 25% with nine right signs in ten for each of the first two groups, and 0.5 eV for the third. By those, the first misses. Without GeO₂'s values, whose miss led us to change Ge's PAW file, the first group was 0.29 eV (26.6%) off, and the first misses. 49 more measured values have no calculated one. A measured peak's assignment to a bonding is itself often inferred, and some were measured on another shell, as Ga's and Ge's 3d. Of the shifts in the first two groups, Si's 36 were 0.20 eV (10.8%) off; O's 12 were 0.50 eV (32.1%) off. As a test of the frozen core, HSE06's shifts between gas molecules were set against all-electron ΔSCF in PySCF: F 1s was, on average over 9 shifts, 0.05 eV (3%) off, mostly too large; Si 2p was, on average over 5 shifts, 0.26 eV (12%) too large; O 1s was, on average over 15 shifts, 0.02 eV (1%) off. In r²SCAN, a cell of twice the area moved six shifts in three clean stacks by up to 0.04 eV (4% of a shift of 1 eV), and a 4 × 4 mesh of k-points by up to 0.01. A shift between two layers includes this model's interface dipole. Its error can only be judged from the band offsets, which have the functional's own error too. In our DFT code's HSE06 its barrier for holes from Si into amorphous SiO₂, as a mean over its interfaces, is 0.61 eV (14%) under the median of 4 laboratories' measurements. In our DFT code's HSE06 its barrier for holes from amorphous HfO₂ into amorphous SiO₂, as a mean over its interfaces, is 0.54 eV (53%) under the median of 2 laboratories' measurements. Over this study's defects the size checks average 0.02, 0.03 and 0.07 eV at charges 0, ±1 and ±2 (about 9, 3 and 6% of the initial-state changes), though far-reaching forms have none. At ±3 and ±4, where few have one, the correction for the defect's images averages 0.4 eV (25%). No higher charge has one, so those are the least sure. ", "notes": ["A hole and its periodic images can pull an empty level under the filled ones, and the lowest state then has electrons in that level, which sudden photoemission need not put there. Where that happened or was likely, or the run didn't settle, the value is instead that of the state which direct minimisation reaches from the ground state's orbitals, with no empty bands, of which VASP warns. That is so in PBEsol for O212 in the clean stack and O142 in the clean stack, and in r²SCAN and PBEsol for O247 in the clean stack."], "conventions": "A shift is positive where the binding energy is higher, and counts from a layer's mean line in the clean stack: Si 2p from that of the Si and O 1s from that of the amorphous SiO₂ between interfaces 1 and 2. A mean line is that of the layer's regular inner atoms, with their mean initial state and the mean screening of up to three of them. A shift's initial-state part is that of the core's Kohn–Sham level in the ground state, and its final-state part is the rest, which comes from how the hole is screened. Each binding energy is calculated as a difference from the same line in a gas, and put on an absolute scale by the measured F 1s at 694.23 eV in HF (as given in Huang, J. Chem. Theory Comput., 20, 7990, 2024), Si 2p at 107.3 eV in SiH₄ (as given in Ozaki, arXiv:1607.05544, 2016) and O 1s at 539.9 eV in H₂O (as given in Huang, J. Chem. Theory Comput., 20, 7990, 2024). A shift uses no measured value. The valence edge of Si is its bulk's, at the layer's middle in the clean stack, in each functional's own bands, and a crystal's includes spin–orbit coupling. Its distance from this cell's last filled level is our DFT code's, with r²SCAN's for PBEsol. A measurement from the Fermi level is higher by that level's height over the edge. An IAO charge is an atom's charge in our DFT code's intrinsic atomic orbitals, in HSE06, without the hole. Atoms keep their numbers in the clean stack. A depth counts from the plane that divides two layers, which an interface's own atoms can lie on either side of. Interface 1 is the upper (001) face of Si under SiO₂. Interface 2 is the first interface of SiO₂ with HfO₂. Interface 3 is the second interface of SiO₂ with HfO₂. Interface 4 is the lower (001) face of Si under SiO₂. Added atoms follow the last. A change is an atom's binding energy with the defect, less its own in the clean stack. Places in Å count from the defect's centre, with z across the layers.", "mean_lines_of_the_clean_stack": [{"line": "Si 2p", "layer": "Si", "inner_atoms": 64, "of_which_a_hole_counts_in_the_mean": 1, "shift_eV": "the zero", "Si 2p binding energy from the valence edge of Si, eV": {"HSE06": 99.13, "r²SCAN": 99.28, "PBEsol": 99.59}, "standard_deviation_of_their_initial_state_shifts_in_PBEsol_eV": 0.07, "slope_of_the_layer's_initial_state_shifts_along_z_in_PBEsol_eV_per_nm": 0.03, "part of the line that is screening by the other layers, in the continuum model, eV": 0.02}, {"line": "Si 2p", "layer": "amorphous SiO₂ between interfaces 1 and 2", "inner_atoms": 9, "of_which_a_hole_counts_in_the_mean": 3, "shift_eV": {"HSE06": 3.74, "r²SCAN": 3.83, "PBEsol": 3.45}, "Si 2p binding energy from the valence edge of Si, eV": {"HSE06": 102.87, "r²SCAN": 103.11, "PBEsol": 103.04}, "standard_deviation_of_their_initial_state_shifts_in_PBEsol_eV": 0.21, "slope_of_the_layer's_initial_state_shifts_along_z_in_PBEsol_eV_per_nm": -0.34, "part of the line that is screening by the other layers, in the continuum model, eV": -0.54}, {"line": "O 1s", "layer": "amorphous SiO₂ between interfaces 1 and 2", "inner_atoms": 14, "of_which_a_hole_counts_in_the_mean": 3, "shift_eV": "the zero", "O 1s binding energy from the valence edge of Si, eV": {"HSE06": 531.96, "r²SCAN": 532.28, "PBEsol": 532.44}, "standard_deviation_of_their_initial_state_shifts_in_PBEsol_eV": 0.16, "slope_of_the_layer's_initial_state_shifts_along_z_in_PBEsol_eV_per_nm": -0.34, "part of the line that is screening by the other layers, in the continuum model, eV": -0.54}, {"line": "O 1s", "layer": "amorphous HfO₂", "inner_atoms": 27, "of_which_a_hole_counts_in_the_mean": 3, "shift_eV": {"HSE06": -1.33, "r²SCAN": -1.4, "PBEsol": -1.32}, "O 1s binding energy from the valence edge of Si, eV": {"HSE06": 530.63, "r²SCAN": 530.88, "PBEsol": 531.12}, "standard_deviation_of_their_initial_state_shifts_in_PBEsol_eV": 0.23, "slope_of_the_layer's_initial_state_shifts_along_z_in_PBEsol_eV_per_nm": 0.02, "part of the line that is screening by the other layers, in the continuum model, eV": 0.01}, {"line": "Si 2p", "layer": "amorphous SiO₂ between interfaces 3 and 4", "inner_atoms": 8, "of_which_a_hole_counts_in_the_mean": 3, "shift_eV": {"HSE06": 3.92, "r²SCAN": 4.01, "PBEsol": 3.61}, "Si 2p binding energy from the valence edge of Si, eV": {"HSE06": 103.06, "r²SCAN": 103.29, "PBEsol": 103.2}, "standard_deviation_of_their_initial_state_shifts_in_PBEsol_eV": 0.54, "slope_of_the_layer's_initial_state_shifts_along_z_in_PBEsol_eV_per_nm": -0.11, "part of the line that is screening by the other layers, in the continuum model, eV": -0.56}, {"line": "O 1s", "layer": "amorphous SiO₂ between interfaces 3 and 4", "inner_atoms": 16, "of_which_a_hole_counts_in_the_mean": 3, "shift_eV": {"HSE06": 0.06, "r²SCAN": 0.05, "PBEsol": 0.03}, "O 1s binding energy from the valence edge of Si, eV": {"HSE06": 532.02, "r²SCAN": 532.33, "PBEsol": 532.47}, "standard_deviation_of_their_initial_state_shifts_in_PBEsol_eV": 0.33, "slope_of_the_layer's_initial_state_shifts_along_z_in_PBEsol_eV_per_nm": -0.11, "part of the line that is screening by the other layers, in the continuum model, eV": -0.53}], "the_same_atoms_in_the_clean_stack": [{"atom": "Si91", "place": "0.6 Å into the Si from interface 1", "bonds_angstrom": {"H102": 1.478, "O97": 1.66, "Si81": 2.312, "Si88": 2.326}, "iao_charge": 0.67, "Si 2p shift, eV": {"HSE06": 0.95, "r²SCAN": 1.0, "PBEsol": 0.85}, "parts_of_PBEsol's_shift_eV": {"initial_state": 0.25, "final_state": 0.6}}, {"atom": "O97", "place": "0.1 Å into the Si from interface 1", "bonds_angstrom": {"Si94": 1.648, "Si91": 1.66}, "bond_angles_degrees": [142], "iao_charge": -0.89, "O 1s shift, eV": {"HSE06": -1.02, "r²SCAN": -0.99, "PBEsol": -0.99}, "parts_of_PBEsol's_shift_eV": {"initial_state": 0.06, "final_state": -1.05}}], "with_the_defect": [{"charge": "0", "net_spin_moment_mu_B": 0, "Fermi levels at which our DFT code's HSE06 has it lowest of the charges that stayed at the defect, in eV over the valence edge of Si where that layer comes nearest, in a gap of 1.13 eV": [0.0, 1.13], "place": "0.2 Å into the Si from interface 1", "new_bonds_angstrom": {"Si91–F290": 1.6}, "atoms_with_a_hole": [{"atom": "F290", "which": "added", "place": "0.4 Å into the amorphous SiO₂ from interface 1", "bonds_angstrom": {"Si91": 1.602}, "iao_charge": -0.54, "F 1s binding energy from the valence edge of Si, eV": {"HSE06": 685.12, "r²SCAN": 685.5, "PBEsol": 685.57}}, {"atom": "Si91", "which": "bonded to the added F", "place": "0.7 Å into the Si from interface 1", "bonds_angstrom": {"F290": 1.602, "O97": 1.648, "Si81": 2.303, "Si88": 2.317}, "iao_charge": 1.12, "Si 2p shift, eV": {"HSE06": 1.89, "r²SCAN": 1.93, "PBEsol": 1.71}, "parts_of_PBEsol's_shift_eV": {"initial_state": 0.96, "final_state": 0.75}, "change_eV": {"HSE06": 0.94, "r²SCAN": 0.92, "PBEsol": 0.86}, "parts_of_PBEsol's_change_eV": {"initial_state": 0.71, "final_state": 0.15}}, {"atom": "O97", "which": "2.1 Å from the defect's centre", "place": "0.1 Å into the Si from interface 1", "bonds_angstrom": {"Si91": 1.648, "Si94": 1.659}, "bond_angles_degrees": [141], "iao_charge": -0.89, "O 1s shift, eV": {"HSE06": -0.84, "r²SCAN": -0.82, "PBEsol": -0.83}, "parts_of_PBEsol's_shift_eV": {"initial_state": 0.22, "final_state": -1.05}, "change_eV": {"HSE06": 0.18, "r²SCAN": 0.17, "PBEsol": 0.16}, "parts_of_PBEsol's_change_eV": {"initial_state": 0.16, "final_state": 0.0}}], "near_atoms_angstrom": {"Si91": [-0.45, -0.36, -0.55], "F290": [0.45, 0.36, 0.55], "O97": [-1.51, -1.44, 0.11], "Si81": [1.05, -1.53, -1.85], "Si88": [-1.67, 1.29, -1.62], "O129": [-1.37, 0.39, 2.49], "O272": [0.56, -1.56, 2.58], "Si217": [-0.89, -1.03, 3.13], "O101": [2.53, -2.21, 0.88], "Si175": [-1.59, 1.98, 2.67], "Si94": [-2.64, -2.56, -0.35], "Si90": [2.13, -3.03, -0.46], "O107": [-2.47, 2.56, 1.42], "O205": [-0.15, 2.72, 2.7], "Si119": [2.08, -2.15, 2.43], "O103": [2.02, 3.14, 1.17], "Si80": [-3.05, -0.08, -2.97], "Si73": [-0.32, -2.9, -3.11], "Si275": [0.8, 3.83, 2.01]}, "PBEsol's initial-state changes of the near atoms' lines, with no hole, eV": {"Si91 2p": 0.71, "O97 1s": 0.16, "Si81 2p": -0.01, "Si88 2p": -0.01, "O129 1s": -0.1, "O272 1s": -0.09, "Si217 2p": -0.05, "O101 1s": -0.01, "Si175 2p": -0.04, "Si94 2p": 0.09, "Si90 2p": 0.03, "O107 1s": 0.0, "O205 1s": -0.05, "Si119 2p": -0.03, "O103 1s": -0.04, "Si80 2p": 0.03, "Si73 2p": 0.02, "Si275 2p": -0.02}}], "agreement_of_the_functionals_on_the_changes": {"margin": 0.1, "all methods": {"on_each_atom's_sign": {"agree": 2, "disagree": 0}, "on_each_pair's_order": {"agree": 1, "disagree": 0}}, "r²SCAN against HSE06": {"on_each_atom's_sign": {"agree": 2, "disagree": 0}, "on_each_pair's_order": {"agree": 1, "disagree": 0}, "mean_difference": -0.015, "mean_absolute_difference_as_percent_of_the_mean_size": 2.7, "mean_absolute_difference_in_changes_between_atoms_as_percent_of_their_mean_size": 1.3}, "PBEsol against HSE06": {"on_each_atom's_sign": {"agree": 2, "disagree": 0}, "on_each_pair's_order": {"agree": 1, "disagree": 0}, "mean_difference": -0.05, "mean_absolute_difference_as_percent_of_the_mean_size": 8.9, "mean_absolute_difference_in_changes_between_atoms_as_percent_of_their_mean_size": 7.9}}, "median minutes for one hole on 32 CPUs, with each functional starting from the last one's orbitals": {"PBEsol": 8.8, "r²SCAN": 9.8, "HSE06": 67.8}, "run_times": ["single points of the ground state in VASP, in PBEsol, then r²SCAN, then HSE06, 2 runs (289 atoms): 4,338 to 4,822 s each on 32 vCPUs (AMD EPYC, Intel Xeon).", "single points with a core hole in VASP, in PBEsol, then r²SCAN, then HSE06, 21 runs (289 atoms): 3,301 to 15,198 s each on 32 vCPUs (AMD EPYC, Intel Xeon).", "single points with a core hole and no empty bands in VASP, from PBEsol's ground state, in PBEsol, 2 runs (289 atoms): 445 to 463 s each on 32 vCPUs (AMD EPYC).", "single points with a core hole and no empty bands in VASP, from PBEsol's ground state, in PBEsol, then r²SCAN (289 atoms): 1,082 s on 32 vCPUs (AMD EPYC)."]}